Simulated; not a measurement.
{"formula": "NiRhSn2", "space_group": "Pnnm", "property": "Mössbauer parameters", "of": {"nucleus": "119Sn"}, "method": {"name": "r²SCAN", "program": "dft", "known_error": "In our tests its isomer shifts missed 27 measured ones by 0.12 mm/s on average, and its splittings were typically a quarter off, and too large for tin(II)."}, "notes": ["The parameters are for atoms at rest. Velocities are for the γ ray of 23.87 keV. The splitting has the sign of eQVzz, for the excited level's tabulated quadrupole moment Q of −132 mb (Stone, IAEA, INDC(NDS)-0833, 2021).", "The isomer shift is against CaSnO₃ or SnO₂, from the density at the nucleus by a straight line that is fitted to the measured shifts of 27 sites. How well it ranks similar crystals hasn't been tested.", "Spin–orbit coupling is left out, which can move the gradients at and beside Sn. In our tests it moved some heavy elements' by next to nothing, and Bi's in Bi₂Se₃ by over half."], "values": {"sites": {"Sn": {"isomer_shift_mm_per_s": 1.85, "quadrupole_splitting_mm_per_s": -0.94, "Vzz_1e21_V_per_m2": 11.1, "asymmetry": 0.37, "Vzz_axis": "at 51° to its shortest bond (to Ni)"}}}, "structure": {"cell": {"a": 5.34, "b": 6.941, "c": 3.927}, "sites": [["Ni", "2a", 0, 0, 0], ["Rh", "2d", 0, 0.5, 0.5], ["Sn", "4g", 0.2556, 0.3313, 0]], "relaxed_in": "r²SCAN", "starting_structure": "a calculated one from the Alexandria database"}, "ground_state": {"method": "r²SCAN", "program": "dft", "energy_above_hull_meV_per_atom": 20, "magnetic_order": "none"}, "notes_on_the_results": {"notes": ["By Löwdin's projections, Sn's valence shell holds 1.48 s and 2.60 p electrons, of which the p orbital along the axis of Vzz holds 0.82 electrons, and the two across it 0.89 each on average. These counts move charge from anions to cations, so they compare only between sites with like neighbours, and to about 0.03 electron. In our tests an imbalance of under 0.2 electron followed the gradient poorly. In a few test crystals an s electron was worth about +3.6 mm/s of shift, and a p electron −0.4."]}, "run_times": {"this_property": ["r²SCAN single point with electric field gradients, 2 runs (8 atoms): 11 s (1,260 k-points) and 24 s (2,640 k-points) on 16 vCPUs (AMD EPYC).", "r²SCAN single point (8 atoms, 630 k-points): 36 s on 4 vCPUs (AMD EPYC).", "Together these used 12 vCPU-minutes."]}}